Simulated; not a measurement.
{"formula": "CrZnAl2", "space_group": "I4/mmm", "property": "relaxed structure and formation energy", "method": {"name": "r²SCAN", "program": "dft", "known_error": "On magnetic metals in our tests, it missed measured formation enthalpies by 0.08 eV per atom and volumes by 2% on average. Its competing phases and elements may have used any of our builds. Put on one zero, their energies agreed within 0.13 meV per atom in nine of ten, but about one magnetic run in fifty ended in another state."}, "notes": ["A learned potential took the relaxation's first steps, and DFT finished it. No distortion of lower symmetry was looked for, except any that an order of spins or orbitals brings, so the crystal may be unstable against one.", "The hull is built from a list of measured and predicted phases of these elements, in the same method. Most of those were relaxed by a learned potential and then loosely by DFT, which in a few left the potential's cell as it was.", "In our tests the cohesive energies of 22 transition metals missed by 0.4 eV per atom on average, and a compound carries its elements' errors in proportion.", "The states at the Fermi level are averaged over about 0.1 eV.", "The formation energy is relative to antiferromagnetic bcc Cr, hcp Zn and fcc Al.", "Our list of phases has no other structure of this formula, so none was compared.", "r²SCAN puts the magnetic metals Cr, Fe and Co too low in energy beside many of their compounds, so one that has been made can seem unstable, most of all where that element is among its competing phases. In our tests, the formation energies of CoSb, Co₂P, Zr₂Co, HfCo₂, FeGe, FeSi and Cr₃Si lay about 0.1 to 0.2 eV per atom above measured ones, but those of Pt's alloys with Cr or Fe (CrPt₃, FePt, FePt₃ and Fe₃Pt) lay about as far below.", "r²SCAN can give a metal moments that are too large, or that the real one lacks, and can choose the wrong order."], "caution": "Some of these results are doubtful; see the notes after them.", "values": {"formation_energy_eV_per_atom": -0.098, "energy_above_hull_meV_per_atom": 64, "cohesive_energy_eV_per_atom": 3.13, "band_gap_eV": 0.0, "states_at_fermi_level_per_eV_per_atom": 0.38, "unenhanced_sommerfeld_coefficient_mJ_per_K2_per_mol_of_atoms": 0.9, "density_g_per_cm3": 4.87, "volume_Å3_per_atom": 14.61, "magnetic_order": "antiferromagnetic", "kind_of_order_is_decided_in_this_method": true, "net_moment_μB_per_formula_unit": 0.0, "dimensions_of_bonding": 3, "is_polar": false, "nearest_neighbours_Å": {"Al–Al": 2.7, "Cr–Zn": 2.7}, "neighbours": {"Cr": "4 Zn at 2.70 Å and 8 Al at 2.77 Å [cuboctahedron]", "Zn": "4 Cr at 2.70 Å and 8 Al at 2.77 Å [cuboctahedron]", "Al": "4 Al at 2.70 Å, 4 Cr at 2.77 Å and 4 Zn at 2.77 Å [cuboctahedron]"}, "shortest_distances_of_other_pairs_Å": {"Cr–Cr": 3.82, "Zn–Zn": 3.82}, "lowest_mixture_of_other_formulas": [{"formula": "CrAl3", "space_group": "I4/mmm", "share_of_atoms": 0.667, "formation_energy_eV_per_atom": -0.201, "structure_is_from": "the Materials Project"}, {"formula": "CrZn2", "space_group": "P6_3/mmc", "share_of_atoms": 0.25, "formation_energy_eV_per_atom": -0.114, "structure_is_by_analogy": true}, {"formula": "Zn", "share_of_atoms": 0.083}], "energy_above_that_mixture_meV_per_atom": 64}, "structure": {"cell": {"a": 3.817, "c": 8.021}, "sites": [["Cr", "2a", 0, 0, 0], ["Zn", "2b", 0, 0, 0.5], ["Al", "4d", 0, 0.5, 0.25]], "relaxed_in": "r²SCAN", "before_relaxation": {"source": "a calculated one from the Alexandria database", "space_group": "I4/mmm", "cell": {"a": 3.725, "c": 8.017}, "sites": [["Cr", "2a", 0, 0, 0], ["Zn", "2b", 0, 0, 0.5], ["Al", "4d", 0, 0.5, 0.25]]}}, "notes_on_the_results": {"notes": ["In its magnetic order, a distortion strains the crystal by up to 1.4% and shifts atoms by up to 0.03 Å, which is averaged out in the structure that is given."]}, "run_times": {"relaxation_and_ground_state": ["The learned potential PET-OMat, first guess at the structure, which DFT may not use (4 atoms): 10 s on 4 vCPUs (AMD EPYC).", "r²SCAN single point, 7 runs (spin-polarised): from 9 s (4 atoms, 144 k-points) to 18 s (8 atoms, 300 k-points, light settings) on 4 vCPUs, summing to 94 s.", "r²SCAN single point, 3 runs (spin-polarised): from 9 s to 14 s (both of those: 16 atoms, 256 k-points, light settings) on 16 vCPUs (Intel Xeon), summing to 34 s.", "r²SCAN relaxation (4 atoms, 800 k-points, spin-polarised, 8 steps): 25 s on 4 vCPUs (Intel Xeon).", "r²SCAN relaxation, 3 runs (spin-polarised): from 11 s (4 atoms, 3,456 k-points, 6 steps) to 17 s (8 atoms, 375 k-points, 7 steps) on 16 vCPUs (Intel Xeon), summing to 41 s.", "r²SCAN single point with band energies (8 atoms, 810 k-points, bands at 514 k-points, spin-polarised): 39 s on 16 vCPUs (Intel Xeon).", "Together these used 39 vCPU-minutes."]}}